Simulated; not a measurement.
{"formula": "Ca5Ta4O15", "space_group": "P-3m1", "property": "electronic permittivity and Born charges", "method": {"name": "HSE06 perturbation theory, with the ions held, on the structure from r²SCAN", "program": "dft", "known_error": "In our tests of HSE06 on 19 crystals without moments, the electronic permittivity was typically 2% from the measured one, and at worst 35% too low."}, "notes": ["The indices and the reflectance, at normal incidence, hold well below the gap and above the vibrations, and the polarisability is by Clausius and Mossotti's relation. A single permittivity is a mean over directions, and the single index and the reflectance follow from the mean electronic permittivity. The principal indices are listed lowest first, and the birefringence is their spread.", "Tensors have x along a and y in the plane of a and b, and a Born tensor is that of the atom at its site's listed position, with a row for each direction of the field. An element's sites are numbered in the structure's order.", "The values leave out spin–orbit coupling.", "The remaining notes are on the crystal's structure and ground state.", "In a wide-gap oxide of Ti, V, Nb, Ta, Mo or W, the gap in r²SCAN is typically 0 to 15% below the measured edge of absorption, by our tests.", "With spin–orbit coupling a gap in r²SCAN is usually too narrow, so it needn't be nearer the real one than the gap without."], "caution": "Some of these results are doubtful; see the notes after them.", "values": {"electronic_permittivity": 4.04, "refractive_index": 2.01, "principal_refractive_indices": [1.955, 2.037, 2.037], "birefringence": 0.082, "reflectance_below_the_gap": 0.113, "electronic_polarisability_Å3_per_formula_unit": 36.7, "electronic_permittivity_tensor": [[4.15, 0, 0], [0, 4.15, 0], [0, 0, 3.82]], "born_charges_e": [{"site": "Ca1", "mean": 2.43, "tensor": [[2.6, 0, 0], [0, 2.6, 0], [0, 0, 2.1]]}, {"site": "Ca2", "mean": 2.5, "tensor": [[2.65, 0, 0], [0, 2.65, 0], [0, 0, 2.19]]}, {"site": "Ca3", "mean": 2.87, "tensor": [[2.69, 0, 0], [0, 2.69, 0], [0, 0, 3.22]]}, {"site": "Ta1", "mean": 6.12, "tensor": [[6.39, 0, 0], [0, 6.39, 0], [0, 0, 5.58]]}, {"site": "Ta2", "mean": 7.15, "tensor": [[7.61, 0, 0], [0, 7.61, 0], [0, 0, 6.22]]}, {"site": "O1", "mean": -2.9, "tensor": [[-1.81, 0, 0], [0, -4.25, -1.94], [0, -1.64, -2.63]]}, {"site": "O2", "mean": -2.75, "tensor": [[-3.45, 1.03, -1.43], [1.03, -2.27, 0.83], [-1.26, 0.72, -2.54]]}, {"site": "O3", "mean": -2.42, "tensor": [[-2.99, 0.83, -0.6], [0.83, -2.02, 0.34], [-0.76, 0.44, -2.24]]}]}, "structure": {"cell": {"a": 5.575, "c": 11.34}, "sites": [["Ca", "1a", 0, 0, 0], ["Ca", "2d", "1/3", "2/3", 0.2385], ["Ca", "2d", "1/3", "2/3", 0.5463], ["Ta", "2c", 0, 0, 0.319], ["Ta", "2d", "1/3", "2/3", 0.8951], ["O", "3e", 0.5, 0, 0], ["O", "6i", 0.1625, 0.8375, 0.8058], ["O", "6i", 0.1723, 0.8277, 0.3941]], "relaxed_in": "r²SCAN", "starting_structure": "a calculated one from the Materials Project"}, "ground_state": {"method": "r²SCAN", "program": "dft", "energy_above_hull_meV_per_atom": 90, "magnetic_order": "none"}, "notes_on_the_results": {"notes": ["Those differ slightly, which adds to the error of any difference between the runs, and can by itself fail a check.", "The field's k-mesh was a little too coarse. So HSE06's response is corrected by two thirds of the change that r²SCAN shows from that mesh to a converged one, since HSE06's electronic permittivity changed by about that share in our tests. Uncorrected, the mean electronic permittivity is 4.00.", "The structure's stability wasn't tested in HSE06. In r²SCAN a vibration at Γ is imaginary, at 187i cm⁻¹.", "The remaining notes are on the crystal's structure and ground state.", "Another structure of this formula, one built by analogy with a form of Sr₅Ta₄O₁₅, in space group P-3c1, lies 88 meV per atom below the crystal."]}, "run_times": {"this_property": ["HSE06 single point (24 atoms, 9 k-points): 22 s on 16 vCPUs (Intel Xeon).", "HSE06 DFPT permittivity and Born charges with their ground state (24 atoms, 9 k-points): 5.2 min on 16 vCPUs (Intel Xeon).", "r²SCAN DFPT permittivity and Born charges with their ground state (24 atoms, 9 k-points): 1.9 min on 4 vCPUs (Intel Xeon).", "r²SCAN DFPT permittivity and Born charges with their ground state (24 atoms, 36 k-points, further k-points of its own for the field's response): 19 s on 16 vCPUs (AMD EPYC).", "Together these used 1.7 vCPU-hours."]}}